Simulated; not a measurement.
{"formula": "Zr2Ni2Cu", "space_group": "Immm", "property": "electric field gradients and quadrupole couplings", "method": {"name": "r²SCAN", "program": "our DFT code", "known_error": "In our tests on 74 crystals, 83 quadrupole couplings of various elements lay typically 10% from the measured ones, and within 25% four times in five, though small ones can be far off."}, "notes": ["The gradients are for atoms at rest. Vzz is the tensor's principal value of largest size. A coupling is the size of eQVzz/h, for the isotope's tabulated quadrupole moment Q (Stone, IAEA, INDC(NDS)-0833, 2021).", "The gradient at Ni is less sure than the known error says. In our repeats of gradients over 0.3 × 10²¹ V/m² that passed our other checks, our DFT code's and VASP's sizes differed by over a quarter at 17 of 48 sites of Ni and 12 of 44 of Ir, against 4% of all others."], "caution": "Some of these results are doubtful; see the notes after them.", "structure": {"cell": {"a": 4.028, "b": 5.099, "c": 7.516}, "sites": [["Zr", "4i", 0, 0, 0.2975], ["Ni", "4g", 0, 0.268, 0], ["Cu", "2b", 0, 0.5, 0.5]], "relaxed_in": "r²SCAN", "starting_structure": "a calculated one from the Alexandria database"}, "values": {"sites": {"Zr": {"Vzz_1e21_V_per_m2": -1.72, "asymmetry": 0.72, "isotope": "91Zr", "quadrupole_coupling_size_MHz": 7.31, "highest_NQR_line_MHz": 2.02}, "Ni": {"Vzz_1e21_V_per_m2": 5.08, "asymmetry": 0.36, "isotope": "61Ni", "quadrupole_coupling_size_MHz": 19.9, "highest_NQR_line_MHz": 10.2}, "Cu": {"Vzz_1e21_V_per_m2": 6.36, "asymmetry": 0.82, "Vzz_axis": "along c", "isotope": "63Cu", "quadrupole_coupling_size_MHz": 33.8, "highest_NQR_line_MHz": 18.7}}}, "ground_state": {"method": "r²SCAN", "program": "our DFT code", "energy_above_hull_meV_per_atom": 40, "magnetic_order": "none"}, "notes_on_the_results": {"notes": ["By Löwdin's projections, Cu's d orbitals hold 9.69 electrons, and dxy + dx²−y² − (dxz + dyz)/2 − dz² is −0.02, with z along the axis of Vzz. These counts move charge from anions to cations, so they compare only between sites with like neighbours, and to about 0.03 electron. A positive imbalance makes Vzz more positive, but uneven p orbitals, which aren't counted, often outweigh it.", "At Zr and Ni, a coarser mesh of k-points may change the gradient by up to a quarter, or by 0.04 × 10²¹ V/m² where it is small.", "Where the asymmetry is near 1, Vzz's sign and axis say little."]}, "run_times": {"this_property": ["Our DFT code, r²SCAN single point with electric field gradients (5 atoms, 5,120 k-points): 19 s on 16 vCPUs (AMD EPYC).", "Our DFT code, r²SCAN single point with electric field gradients (5 atoms, 3,072 k-points): 49 s on 4 vCPUs (AMD EPYC).", "Our DFT code, r²SCAN single point (5 atoms, 1,152 k-points): 30 s on 4 vCPUs (Intel Xeon).", "Together these used 10 vCPU-minutes."]}}